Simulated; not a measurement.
{"formula": "AgBi5Te8", "space_group": "F-43m", "property": "surface energy and band edges", "of": {"face": "(1 0 0)", "terminations": ["Ag, with 2 Te at 1.48 Å beneath it as cut", "2 Te, with Bi2Te2 at 0.17 Å beneath it as cut"]}, "method": {"name": "r²SCAN+rVV10 on a slab", "program": "dft"}, "notes": ["The cut breaks 4.9 Bi–Te (3.17 Å) and 2.4 Ag–Te (2.82 Å) bonds per nm², for the two new faces together.", "The slab's two sides differ, so its energy and stress are their means, and any pair of numbers is in the order of the terminations.", "The slab is bare and stoichiometric. A learned potential (PET-OMat) chose its cut.", "The values leave out spin–orbit coupling.", "The remaining notes are on the crystal's structure and ground state.", "The ground state's two gaps alone don't show whether spin–orbit coupling has inverted the bands.", "r²SCAN+rVV10 puts Cu's and Ag's filled d levels too high, so such a compound's gap is typically 0.6 to 1.1 eV too narrow, and can close.", "With spin–orbit coupling a gap in r²SCAN+rVV10 is usually too narrow, unless the bands are inverted, so it needn't be nearer the real one than the gap without."], "caution": "Some of these results are doubtful; see the notes after them.", "values": {"mean_surface_energy_J_per_m2": null, "ionisation_energy_eV": null, "electron_affinity_eV": null}, "structure": {"cell": {"a": 12.811}, "sites": [["Ag", "4a", 0, 0, 0], ["Bi", "4c", 0.25, 0.25, 0.25], ["Bi", "16e", 0.6308, 0.6308, 0.6308], ["Te", "16e", 0.3843, 0.3843, 0.3843], ["Te", "16e", 0.8728, 0.8728, 0.8728]], "relaxed_in": "r²SCAN+rVV10", "starting_structure": "a calculated one from the Alexandria database", "slab": {"atoms": 42, "thickness_A": 19.2, "surface_cell": {"a": 9.06, "b": 9.06, "gamma": 90.0}}}, "ground_state": {"method": "r²SCAN+rVV10", "program": "dft", "energy_above_hull_meV_per_atom": 90, "magnetic_order": "none"}, "notes_on_the_results": {"notes": ["As cut, the slab has an electric field inside, from a polar cut or from charge that passes between its sides, and it wasn't relaxed. Another termination of this face needn't have one. Such a field tilts a slab's levels, and makes its energy depend on its thickness. So its figures are unreliable, and none is given as a value."], "on_the_method": {"known_error": "None applies, since it gives no value."}}, "run_times": {"this_property": ["The learned potential PET-OMat, first guess at the structure, which DFT may not use (14 atoms): 9 s on 4 vCPUs (AMD EPYC).", "The learned potential PET-OMat, screening and relaxations of candidate slabs, 5 runs (at most 128 atoms): from 69 s (1 face) to 5.8 min (8 faces) on 16 vCPUs (AMD EPYC), summing to 13 min.", "r²SCAN+rVV10 single point, 18 runs: from 7 s (14 atoms, 36 k-points) to 7.5 min (168 atoms, 4 k-points, cell with vacuum) on 16 vCPUs, summing to 43 min.", "r²SCAN+rVV10 single point, 5 runs (14 atoms): from 17 s (36 k-points) to 35 s (96 k-points) on 4 vCPUs, summing to 2.2 min.", "r²SCAN+rVV10 relaxation in a fixed cell, 5 runs (cell with vacuum): from 48 s (42 atoms, 4 k-points, 9 steps) to 41 min (168 atoms, 2 k-points, 25 steps) on 16 vCPUs, summing to 57 min.", "r²SCAN+rVV10 single point with band energies (70 atoms, 12 k-points, bands at 12 k-points, cell with vacuum): 2.4 min on 16 vCPUs (AMD EPYC).", "r²SCAN+rVV10 single point with band energies (168 atoms, 4 k-points, bands at 10 k-points, cell with vacuum): 20 min on 32 vCPUs (Intel Xeon).", "r²SCAN+rVV10 single point with band energies, 2 runs (14 atoms, bands at 1 k-point): 11 s (16 k-points) and 14 s (3×3×3 k-mesh) on 4 vCPUs (Intel Xeon).", "HSE06 single point with band energies (14 atoms, 3×3×3 k-mesh, bands at 4 k-points): 43 s on 16 vCPUs (AMD EPYC).", "Together these used 42 vCPU-hours.", "These runs were for 8 cuts of its faces together."]}}